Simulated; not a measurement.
{"formula": "Sc6GeTe3Se2", "space_group": "C2/m", "property": "surface energy and work function", "of": {"face": "(0 1 0)", "termination": "Sc2TeSe, with Sc2GeTe at 1.97 Å beneath it as cut"}, "method": {"name": "r²SCAN on a slab", "program": "dft", "known_error": "In our r²SCAN tests, work functions were 0.2 eV too low on average and up to 0.7 (37 faces of 16 crystals), and five elements' mean surface energies within 21% of measurement; compounds' are untested."}, "notes": ["The surface stress is rough: in our test on one face of a metal, it went from 0.8 to 1.9 N/m with the mesh and the thickness.", "The cut breaks 8.7 Sc–Se (2.75 Å) and 8.7 Sc–Te (3.02 Å) bonds per nm², for the two new faces together.", "The slab is bare and stoichiometric. A learned potential (PET-OMat) chose its cut and starting positions, from which r²SCAN relaxed it. A reconstruction may have been missed, and no other thickness was tried.", "The values leave out spin–orbit coupling."], "values": {"surface_energy_J_per_m2": 0.79, "work_function_eV": 3.12, "tensile_surface_stress_averaged_over_directions_N_per_m": 1.1, "outer_atoms_move_out_from_slab_middle_A": {"Sc": -0.23, "Se": 0.04, "Te": 0.21}}, "structure": {"cell": {"a": 6.925, "b": 11.98, "c": 7.049, "beta": 109.08}, "sites": [["Sc", "4i", 0.2498, 0, 0.7835], ["Sc", "8j", 0.2326, 0.1615, 0.2151], ["Ge", "2a", 0, 0, 0], ["Te", "2d", 0, 0.5, 0.5], ["Te", "4h", 0, 0.1693, 0.5], ["Se", "4g", 0, 0.3339, 0]], "relaxed_in": "r²SCAN", "starting_structure": "a calculated one from the Alexandria database", "slab": {"atoms": 24, "thickness_A": 12.0, "surface_cell": {"a": 6.93, "b": 7.05, "gamma": 109.1}}}, "ground_state": {"method": "r²SCAN", "program": "dft", "energy_above_hull_meV_per_atom": 14, "magnetic_order": "none"}, "run_times": {"this_property": ["The learned potential PET-OMat, first guess at the structure, which DFT may not use (12 atoms): 10 s on 4 vCPUs (AMD EPYC).", "The learned potential PET-OMat, screening and relaxations of candidate slabs, 3 runs (at most 112 atoms): from 30 s (1 face) to 4.8 min (17 faces) on 16 vCPUs (AMD EPYC), summing to 6.4 min.", "r²SCAN relaxation in a fixed cell, 3 runs (cell with vacuum): from 68 s (48 atoms, 16 k-points, 5 steps) to 2.1 min (48 atoms, 20 k-points, 5 steps) on 16 vCPUs, summing to 4.6 min.", "r²SCAN single point, 6 runs: from 28 s (12 atoms, 704 k-points) to 2.4 min (12 atoms, 690 k-points) on 16 vCPUs, summing to 6.9 min.", "Together these used 4.8 vCPU-hours.", "These runs were for 3 cuts of its faces together."]}}